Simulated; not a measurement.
{"formula": "AgScO2", "space_group": "P6_3/mmc", "property": "elastic stiffness", "method": {"name": "r²SCAN, from the stresses under strains of about 1% with the atoms relaxed, at 0 K", "program": "dft", "known_error": "In our tests of r²SCAN on semiconductors and insulators without moments, the bulk modulus was typically 6% from the measured one (167 crystals), and the shear modulus 4%, mostly too high (57)."}, "notes": ["The constants are the independent ones, in Voigt's notation, with x along a and y in the plane of a and b.", "The first three moduli are a polycrystal's, as Hill's means of Reuss's and Voigt's bounds, and they give the sound speeds and the Debye temperature. The hydrostatic bulk modulus is a single crystal's, in the limit of zero pressure. The minimum conductivity is Cahill's estimate of what vibrations alone would carry in the same solid fully disordered, at high temperature, and isn't the crystal's.", "An elastically stable crystal can still have unstable vibrations.", "The remaining notes are on the crystal's structure and ground state.", "r²SCAN puts Cu's and Ag's filled d levels too high, so such a compound's gap is typically 0.8 to 1.5 eV too narrow, and can close."], "caution": "Some of these results are doubtful; see the notes after them.", "structure": {"cell": {"a": 3.204, "c": 12.401}, "sites": [["Ag", "2c", "1/3", "2/3", 0.25], ["Sc", "2a", 0, 0, 0], ["O", "4f", "1/3", "2/3", 0.0826]], "relaxed_in": "r²SCAN", "starting_structure": "a calculated one from the Materials Project"}, "values": {"bulk_modulus_GPa": 137, "shear_modulus_GPa": 39.5, "young_modulus_GPa": 108, "poisson_ratio": 0.37, "elastically_stable": true, "elastic_constants_GPa": {"C11": 217, "C12": 69.4, "C13": 84.2, "C33": 355, "C44": 11.1}, "density_g_per_cm3": 5.57, "hydrostatic_bulk_modulus_GPa": 133, "bulk_modulus_bounds_GPa": [133, 141], "shear_modulus_bounds_GPa": [23.0, 56.0], "universal_anisotropy_index": 7.2, "bulk_over_shear_modulus": 3.46, "young_moduli_along_x_y_z_GPa": [185, 185, 306], "linear_compressibilities_along_x_y_z_per_TPa": [3.09, 3.09, 1.35], "longitudinal_sound_speed_km_per_s": 5.83, "transverse_sound_speed_km_per_s": 2.66, "mean_sound_speed_km_per_s": 3.0, "debye_temperature_K": 373, "minimum_lattice_thermal_conductivity_W_per_m_K": 1.1}, "ground_state": {"method": "r²SCAN", "program": "dft", "energy_above_hull_meV_per_atom": 0, "magnetic_order": "none"}, "notes_on_the_results": {"notes": ["The crystal is so anisotropic that its polycrystal's shear modulus, and what follows from that, is only a rough guide."]}, "run_times": {"this_property": ["r²SCAN relaxation in a fixed cell for the elastic constants, 3 runs (8 atoms, 243 k-points): from 9 s (1 step) to 12 s (3 steps) on 4 vCPUs (AMD EPYC), summing to 31 s.", "r²SCAN relaxation in a fixed cell for the elastic constants, 2 runs (8 atoms, 243 k-points, 4 steps): 9 to 10 s each on 16 vCPUs (AMD EPYC).", "Together these used 7.1 vCPU-minutes."]}}